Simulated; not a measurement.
{"formula": "TiNb2Sn", "space_group": "Ama2", "property": "magnetic ground state among collinear orders", "method": {"name": "r²SCAN", "program": "dft", "known_error": "On metals with no moment on V to Ni or in an f shell in our tests, it told rightly whether a magnet has a net moment or is an antiferromagnet in 4 of 7, gave moments to 7 of 18 that have no magnetic order, and made weak magnets' moments several times too large. Its competing phases and elements may have used any of our builds. Put on one zero, their energies agreed within 0.13 meV per atom in nine of ten, but about one magnetic run in fifty ended in another state."}, "notes": ["The moments are spins alone, and a site's is that within a sphere whose radius is about 0.4 of its atom's shortest bond.", "A label such as Nb1 counts that element's sites, in the structure's order.", "The values with spin–orbit coupling rest on a further run, with no atom moved and the spins started along c. All the others leave it out."], "caution": "Some of these results are doubtful; see the notes after them.", "structure": {"cell": {"a": 5.248, "b": 7.466, "c": 7.524}, "sites": [["Ti", "4b", 0.25, 0.1304, 0], ["Nb", "4a", 0, 0, 0.3899], ["Nb", "4b", 0.25, 0.3791, 0.2566], ["Sn", "4b", 0.25, 0.2565, 0.6318]], "relaxed_in": "r²SCAN", "starting_structure": "a calculated one from the Open Quantum Materials Database"}, "values": {"magnetic_order": "antiferromagnetic", "kind_of_order_is_decided_in_this_method": false, "net_moment_μB_per_formula_unit": 0.0, "site_moments_μB": {"Ti": [0.35, -0.35], "Nb1": [0.04, -0.04, 0.0], "Nb2": [0.04, -0.04]}, "with_spin_orbit": {"sizes_of_spin_moments_μB": {"Ti": 0.35}}, "without_it_on_the_same_k_points": {"sizes_of_spin_moments_μB": {"Ti": 0.35}}, "list_of_orders": [{"order": "the ground state's order (spins opposed in none of the Ti–Ti pairs at 3.27 Å, half at 4.92 Å and none at 6.11 Å)", "energy_meV_per_magnetic_atom": -4.2}, {"order": "spins opposed in none of the Ti–Ti pairs at 3.27 Å, all at 4.92 Å and none at 6.11 Å", "energy_meV_per_magnetic_atom": -0.5}, {"order": "parallel spins", "energy_meV_per_magnetic_atom": 0}, {"order": "spins opposed in none of the Ti–Ti pairs at 3.27 Å, half at 4.92 Å and all at 6.11 Å", "energy_meV_per_magnetic_atom": 1.7}]}, "ground_state": {"method": "r²SCAN", "program": "dft", "energy_above_hull_meV_per_atom": 37}, "notes_on_the_results": {"notes": ["By their coarse meshes of k-points, the list's energies can be several meV off.", "The magnetic order is undecided, since the lowest states are too close to rank with confidence. One of them has a net moment of 0.7 μB per formula unit, and the values are for another. Spins are parallel out to 3.27 Å, and opposed in half of the Ti–Ti pairs at 4.92 Å and in none at 5.25 Å. The spins form (001) layers 3.8 Å apart, two up and two down. DFT often gives a metal weak moments that the real one lacks, so this one's may not be real.", "This is the lowest state found from ten collinear starts. The list's distances and energies, per Ti, are from rougher runs with fewer k-points, on the structure relaxed from parallel spins. With the full k-points, and relaxed only where that promised a gain, this state lies 2.2 meV per Ti below parallel spins. Relaxing this order promised next to no gain, so its structure is the one to which the parallel start relaxed. The list leaves out further states, from +6.3 up."]}}